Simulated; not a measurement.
{"formula": "Ba2Pt5Au12", "space_group": "R-3m", "property": "Mössbauer parameters", "of": {"nucleus": "197Au"}, "method": {"name": "r²SCAN", "program": "dft", "known_error": "Those of linear gold(I) were 11 to 38% too small, and those of square-planar gold(III) up to 1.9 mm/s off, most of all where the measured one is near zero."}, "notes": ["Spin–orbit coupling is left out, which can move the gradients at and beside Pt and Au. In our tests it moved some heavy elements' by next to nothing, and Bi's in Bi₂Se₃ by over half."], "structure": {"cell": {"a": 9.594, "c": 13.992}, "sites": [["Ba", "6c", 0, 0, 0.3353], ["Pt", "6c", 0, 0, 0.1005], ["Pt", "9d", 0.5, 0, 0.5], ["Au", "18f", 0.2964, 0, 0], ["Au", "18h", 0.1652, 0.8348, 0.1806]], "relaxed_in": "r²SCAN", "starting_structure": "a calculated one from the Alexandria database"}, "values": {"sites": {"Au1": {"isomer_shift_mm_per_s": null, "quadrupole_splitting_mm_per_s": -2.11, "Vzz_1e21_V_per_m2": -19.7, "asymmetry": 0.21, "Vzz_axis": "at 18° to its shortest bond (to Pt)"}, "Au2": {"isomer_shift_mm_per_s": null, "quadrupole_splitting_mm_per_s": -2.38, "Vzz_1e21_V_per_m2": -21.2, "asymmetry": 0.59, "Vzz_axis": "at right angles to c"}}}, "ground_state": {"method": "r²SCAN", "program": "dft", "energy_above_hull_meV_per_atom": 59, "magnetic_order": "none"}, "notes_on_the_results": {"notes": ["The parameters are for atoms at rest. Velocities are for the γ ray of 77.3 keV. The splitting has the sign of eQVzz, for the ground level's tabulated quadrupole moment Q of +547 mb (Stone, IAEA, INDC(NDS)-0833, 2021). A site's number counts its element's sites in the structure's order.", "At Au1 the isomer shift comes out as +0.87 mm/s.", "At Au2 the isomer shift comes out as +0.98 mm/s.", "By Löwdin's projections in the DFT code, Au1's d orbitals hold 9.73 electrons, and dxy + dx²−y² − (dxz + dyz)/2 − dz² is +0.04, with z along the axis of Vzz; Au2's d orbitals hold 9.71 electrons, and dxy + dx²−y² − (dxz + dyz)/2 − dz² is +0.04, with z along the axis of Vzz. These counts move charge from anions to cations, so they compare only between sites with like neighbours, and to about 0.03 electron. A positive imbalance makes Vzz more positive, but uneven p orbitals, which aren't counted, often outweigh it.", "The isomer shift is against a source in Pt, from the density at the nucleus by a straight line that is fitted to the measured shifts of 12 sites. It misses those by nearly a fifth of their range, so the shift isn't given as a value."]}, "run_times": {"this_property": ["r²SCAN single point with electric field gradients (19 atoms, 9×9×9 k-mesh): 80 s on 16 vCPUs (Intel Xeon).", "r²SCAN single point with electric field gradients on a coarser k-mesh as a check (19 atoms, 256 k-points): 61 s on 4 vCPUs (Intel Xeon).", "r²SCAN single point (19 atoms, 256 k-points): 21 s on 16 vCPUs (Intel Xeon).", "Together these used 31 vCPU-minutes."]}}